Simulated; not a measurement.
{"formula": "Ca2TaMoO6", "space_group": "C2/m", "property": "magnetic ordering temperature, exchange couplings and magnons", "method": {"name": "r²SCAN+U (U = 2.7 eV on Mo) fit to collinear orders' energies, with a classical Monte Carlo", "program": "The DFT code and UppASD 6.0.2", "known_error": "On oxides and fluorides with a U it was mostly too low, and came within a quarter of the measured ordering temperature for 7 of 9 in our first test but only 1 of 11 in a second, where it gave 0.1 to 2 times the measured one, and it was far too high for a ferromagnetic iodide."}, "notes": ["These values belong to the calculated collinear order, which may well not be the real one, and another order would have others.", "The couplings are from the energies of collinear orders, with the relaxed crystal held. 18 runs were made, in cells of up to 40 atoms. The k-meshes have 16 to 36 points.", "The model leaves out anisotropy, which can hold a collinear order against a small gain.", "The Curie–Weiss temperature is much rougher than an ordering temperature, and can have the wrong sign where couplings compete.", "A coupling's neighbours are the number of such pairs that an atom of its first site has, on average.", "With the same couplings, quantum spins S would have mean-field and Curie–Weiss temperatures (S + 1)/S times as large as these classical ones.", "With a U the couplings and magnons may still be too strong. Classical spins order too low, which can hide that in the temperature.", "The values leave out spin–orbit coupling.", "The remaining notes are on the crystal's structure and ground state.", "The gap in r²SCAN+U may be too narrow, but a U on Mo or W can also open a gap in a crystal that is really a metal.", "r²SCAN+U can choose the wrong magnetic order, or give one to a crystal that really has none."], "caution": "Some of these results are doubtful; see the notes after them.", "structure": {"cell": {"a": 9.623, "b": 5.62, "c": 5.602, "beta": 125.07}, "sites": [["Ca", "4i", 0.2506, 0, 0.7721], ["Ta", "2a", 0, 0, 0], ["Mo", "2d", 0, 0.5, 0.5], ["O", "4i", 0.2396, 0, 0.3476], ["O", "8j", 0.0605, 0.2446, 0.8203]], "relaxed_in": "r²SCAN+U (U = 2.7 eV on Mo)", "starting_structure": "a calculated one from the Alexandria database"}, "values": {"neel_temperature_K": null, "mean_field_temperature_K": null, "curie_weiss_temperature_K": -115, "model_keeps_the_order": false, "magnon_bandwidth_meV": null, "mean_spins_with_what_they_induce_μB": {"Mo": 3.0}, "chief_couplings": [{"pair": "Mo–Mo", "distance_Å": 5.57, "neighbours": 4, "spins": "half opposed", "J_meV": -1.04}, {"pair": "Mo–Mo", "distance_Å": 5.61, "neighbours": 2, "spins": "opposed", "J_meV": -4.74}, {"pair": "Mo–Mo", "distance_Å": 5.61, "neighbours": 2, "spins": "opposed", "J_meV": -2.92}, {"pair": "Mo–Mo", "distance_Å": 5.61, "neighbours": 4, "spins": "half opposed", "J_meV": -1.67}, {"pair": "Mo–Mo", "distance_Å": 7.88, "neighbours": 2, "spins": "parallel", "J_meV": -0.33}, {"pair": "Mo–Mo", "distance_Å": 7.94, "neighbours": 4, "spins": "parallel", "J_meV": -0.73}]}, "ground_state": {"method": "r²SCAN+U", "program": "dft", "energy_above_hull_meV_per_atom": 0, "magnetic_order": "antiferromagnetic"}, "notes_on_the_results": {"notes": ["They are fitted to E = −Σ J e·e over pairs of unit vectors, so a positive J favours parallel spins. There are 6 couplings, out to 7.9 Å, which take in those of longer bonds. The fit misses the energies by 0.09 meV per spin, where those energies span 22 meV per spin. One of the orders lies 0.78 meV per spin below the calculated order.", "All of one atom's couplings add up to: Mo +11.7 meV. In such a sum each counts as positive where it favours this order. In the model, parallel spins lie 21 meV per spin above this order, with the structure held.", "Cooled in UppASD, the model ends in a spiral or canted state, 0.71 meV per spin below this order. That gain is 10.8% of the cooled state's energy. In that state the Mo–Mo pairs at 5.61 Å that are opposed in this order have a mean cosine of −0.66, and the Mo–Mo pairs at 5.61 Å that are parallel in this order have a mean cosine of −0.14.", "In a classical Monte Carlo (UppASD) the cooled state orders at 26 K, against 51 K in mean field. Since that state isn't the collinear order that was calculated, neither of its temperatures is given as a value."]}, "run_times": {"this_property": ["r²SCAN+U single point, 12 runs (spin-polarised): from 8 s (20 atoms, 36 k-points) to 20 s (40 atoms, 16 k-points) on 16 vCPUs (AMD EPYC), summing to 2.5 min.", "r²SCAN+U single point, 6 runs (20 atoms, spin-polarised): from 21 s (32 k-points) to 27 s (36 k-points) on 4 vCPUs (AMD EPYC), summing to 2.4 min.", "UppASD, classical Heisenberg Monte Carlo temperature scan with the model's ground state (2 spins and 18 couplings per cell, supercells of some thousands of spins): 44 s on 16 vCPUs (AMD EPYC).", "Together these used 61 vCPU-minutes."]}}